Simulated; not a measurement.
{"material": "amorphous SiO₂/largely crystalline HfO₂ with an oxide layer of 75% Ho and 25% Gd", "family": "dipole layers between amorphous silica and largely crystalline hafnia", "design": {"dopant": "Ho", "codopant": "Gd", "share": 25}, "added_cations_1e14_per_cm2": {"Gd": 1.81, "Ho": 5.44}, "method": "Learned potentials made this structure. NEP89 quenched the two films, and PET-MAD relaxed them, and then, with every mass set to 25 u, melted the middle of the stack at 5000 K, held it at 3200 K for 4.5 ps, cooled it to 1400 K in 9 ps and then to 100 K, and relaxed it. r²SCAN in VASP at 420 eV (PAW, Γ point, dipole correction) then relaxed it for up to 12 steps, towards 0.12 eV/Å. Atoms tagged 0 stayed where the potentials put them, and those tagged 2 moved as one body. A threshold shift is the vacuum step of a blank, which is the same stack with a layer of HfO₂, less this stack's. The learned potential is poor for open 4f shells, so it melted Y in place of Gd, and only the DFT relaxation tells the two apart. There Gd is trivalent, with its 4f electrons held in the core, so their levels are left out of the gap. The learned potential is poor for open 4f shells, so it melted Y in place of Ho, and only the DFT relaxation tells the two apart. There Ho is trivalent, with its 4f electrons held in the core, so their levels are left out of the gap. Our DFT code has no PAW file of Eu, Gd or Yb with 4f in the core, so VASP calculated these cells. The undoped ones are our DFT code's.", "check_against_measurements": "This method missed its check: for six elements, differences between mean shifts were 0.32 V off, where 0.25 was allowed and predicting no change gives 0.44. That supports a large change's direction, and not its size. The other quantities are unchecked. Measured with Gd alone, in other stacks: about −0.35 V from a cap of unknown dose, though +0.11 V without the gate's silicon overlayer (Caraveo-Frescas et al., Applied Physics Letters, 2012). No measured shift was compared for Ho.", "limits": "There is no silicon channel, gate metal or fixed charge, and the layer was put at the interface by hand. The potentials have no explicit long-range electrostatics. PET-MAD's energies favour large dipoles more than r²SCAN's do, so it probably exaggerates differences between layers. The slab's free faces can set its gap. The melt's height is fixed by an assumed volume for each oxide, which the added thickness mostly repeats.", "note": "This is one small glass. Its step scatters from glass to glass by 0.6 to 1.2 V, depending on the layer, so only the mean of many is a prediction. A state's shares are of its weight inside VASP's PAW spheres, and another division would give other shares.", "caution": "Some of these results are doubtful; see the notes after them.", "zero_of_the_shifts": "The blank only adds HfO₂ to HfO₂, which should shift nothing, yet its vacuum step lies 0.26 ± 0.05 V from that of the stack with no layer, for an unknown cause. So the zero of these shifts is unsure by about that much, and those from the blank were mostly more negative than the measured ones. This layer's mean shift is negative from the blank and positive from the stack with no layer, so the calculation doesn't show which way it moves a threshold.", "threshold_shift_of_all_cells_V": {"mean": -0.245, "standard_error": 0.076, "cells": 127, "mean_from_the_stack_with_no_layer": 0.015}, "r2SCAN": {"vacuum_step_hafnia_less_silica_eV": -1.654, "slab_gap_eV": 4.141, "highest_filled_state_shares": {"Si": 0.0, "O": 0.9, "Hf": 0.06, "Ho": 0.04, "Gd": 0.0}, "lowest_empty_state_shares": {"Si": 0.0, "O": 0.15, "Hf": 0.85, "Ho": 0.0, "Gd": 0.0}, "threshold_shift_V": 0.146, "largest_force_left_eV_per_angstrom": 0.097, "dopants": {"Gd": {"effective_coordination_number": 4.82, "oxygen_bond_angstrom": 2.27, "share_of_its_oxygens_on_Si": 0.82, "share_of_its_oxygens_on_Hf": 0.18}, "Ho": {"effective_coordination_number": 5.02, "oxygen_bond_angstrom": 2.239, "share_of_its_oxygens_on_Si": 0.5, "share_of_its_oxygens_on_Hf": 0.5}}, "Si_O_Si_bridges": 41, "oxygens_on_one_Si": 14, "O_O_bonds": 0}, "structure_from_the_learned_potentials": {"cell_angstrom": [10.5, 10.5, 29.0], "elements": "Si O O O O O O Si O Si O O Si O Si Si O O O O O O O Si O Si Si Si O Si O O Si O Si O O O Si Si O O O O O O Si Si O O O O O O Si Si O O O O O Si Si O O O O Si O Si O Si O Hf Hf O Hf Hf Hf O O Hf Hf O O Hf Hf O Hf O O O O O O O Hf O Hf Hf O O O Hf O O O O O O Hf O O Hf O O O Hf O O O Hf O O O Hf O Hf O O O O O O O Hf Hf O Hf Hf O O O O O O Ho Gd O O Ho Ho O Ho O O O Ho Gd O O O Ho O", "tags": "00010101010100010110011010101001110000010110100111100011001011001011111012222121222122121121212221111221221122111111122222211221112121211221211111111111111111111111", "positions_angstrom": [[4.192, 7.309, 6.203], [10.113, 2.678, 6.879], [5.676, 0.878, 5.081], [2.011, 1.853, 11.069], [7.445, 2.252, 6.587], [6.191, 5.512, 12.374], [2.158, 2.069, 6.358], [5.882, 9.761, 11.158], [2.629, 6.923, 5.976], [10.201, 4.856, 11.917], [1.363, 6.406, 8.304], [2.15, 6.906, 10.686], [7.486, 5.762, 8.538], [6.693, 7.176, 8.424], [5.198, 10.013, 5.9], [8.381, 0.286, 9.738], [8.448, 8.192, 6.337], [7.561, 5.391, 10.061], [6.91, 8.806, 15.13], [10.499, 6.681, 5.936], [5.989, 3.708, 5.213], [3.634, 5.329, 12.265], [1.814, 5.448, 15.34], [3.377, 1.341, 7.153], [0.788, 8.903, 12.323], [1.363, 6.176, 6.676], [1.243, 2.415, 12.466], [5.959, 2.256, 5.963], [6.528, 9.298, 12.64], [1.162, 3.162, 7.039], [6.44, 9.789, 6.921], [0.066, 5.396, 10.443], [0.835, 6.669, 9.802], [9.51, 10.315, 10.812], [8.837, 1.728, 7.184], [5.156, 6.067, 5.844], [8.263, 9.516, 8.74], [6.666, 4.734, 7.583], [5.213, 7.354, 9.041], [1.073, 4.528, 14.276], [4.788, 8.552, 5.297], [4.818, 5.993, 14.522], [4.583, 6.29, 10.05], [4.737, 2.256, 7.063], [6.936, 0.402, 10.542], [1.644, 3.34, 8.595], [6.424, 5.077, 5.989], [7.394, 9.944, 14.024], [8.965, 8.048, 12.328], [3.92, 7.966, 12.185], [0.524, 5.62, 13.119], [8.926, 6.031, 7.854], [8.643, 1.626, 8.791], [3.774, 10.405, 6.569], [4.9, 4.998, 13.238], [7.362, 4.758, 11.531], [4.245, 7.67, 7.801], [7.83, 5.786, 5.489], [5.507, 8.681, 10.026], [1.404, 4.589, 6.353], [10.324, 3.652, 14.776], [9.971, 8.799, 11.342], [8.938, 6.659, 6.344], [8.978, 0.225, 6.572], [10.471, 3.246, 11.89], [2.813, 1.052, 8.651], [10.411, 7.988, 9.979], [2.607, 2.413, 9.59], [3.991, 3.068, 10.004], [3.588, 6.641, 11.317], [7.136, 3.205, 11.348], [8.029, 9.513, 7.129], [3.503, 9.862, 14.111], [9.506, 1.498, 23.492], [4.259, 9.332, 22.391], [0.76, 7.893, 23.916], [6.008, 1.497, 23.493], [4.257, 3.22, 18.405], [9.506, 6.748, 23.491], [4.239, 9.813, 20.13], [2.508, 8.215, 22.099], [7.756, 9.335, 22.394], [2.508, 6.744, 23.488], [7.772, 9.468, 20.341], [0.754, 5.452, 23.858], [0.758, 4.081, 22.39], [9.448, 5.437, 19.787], [7.752, 5.454, 23.865], [2.297, 0.228, 19.791], [0.791, 9.428, 20.303], [7.759, 2.647, 23.918], [4.112, 1.038, 16.395], [6.008, 2.967, 22.103], [4.213, 6.948, 19.975], [7.759, 7.896, 23.919], [4.257, 7.893, 23.917], [7.756, 4.084, 22.392], [5.703, 1.893, 18.873], [0.538, 8.063, 17.528], [7.62, 2.998, 18.404], [2.414, 4.42, 18.172], [2.508, 2.965, 22.098], [4.256, 2.644, 23.917], [4.254, 8.314, 18.434], [7.753, 0.205, 23.867], [9.496, 0.245, 21.907], [9.593, 7.332, 16.377], [9.5, 3.927, 18.386], [0.76, 2.643, 23.916], [2.503, 0.24, 21.906], [2.384, 5.783, 19.689], [7.707, 4.286, 20.294], [5.607, 6.863, 17.846], [6.218, 0.175, 19.747], [2.465, 9.626, 18.101], [4.595, 0.196, 11.485], [0.436, 6.7, 19.208], [0.758, 9.331, 22.39], [9.506, 8.219, 22.103], [6.003, 0.244, 21.907], [0.754, 0.202, 23.86], [4.258, 4.082, 22.39], [2.504, 5.49, 21.905], [9.535, 9.272, 18.14], [6.124, 4.346, 18.307], [6.008, 6.745, 23.492], [6.002, 5.494, 21.905], [6.023, 5.781, 19.666], [0.474, 1.396, 19.719], [7.9, 6.654, 19.2], [4.258, 0.202, 23.862], [4.219, 4.385, 20.133], [6.009, 8.218, 22.103], [4.418, 3.787, 16.515], [9.495, 5.494, 21.906], [0.879, 2.919, 18.451], [9.523, 10.43, 19.786], [9.507, 2.969, 22.103], [2.508, 1.495, 23.49], [2.937, 10.031, 16.006], [4.257, 5.451, 23.861], [7.654, 2.428, 16.496], [8.078, 1.293, 19.364], [0.812, 4.346, 20.266], [6.039, 9.443, 18.215], [2.578, 7.043, 17.993], [7.598, 8.03, 17.363], [10.14, 8.113, 14.199], [2.045, 3.495, 13.401], [0.42, 1.813, 16.928], [3.588, 5.78, 16.383], [2.536, 10.114, 12.25], [8.999, 10.089, 14.295], [9.573, 1.766, 15.288], [8.689, 5.096, 12.36], [1.068, 1.072, 13.312], [4.066, 8.386, 16.254], [5.591, 2.234, 15.412], [5.302, 2.296, 11.486], [5.033, 3.404, 13.501], [2.767, 1.957, 18.925], [6.768, 0.924, 14.118], [4.976, 8.197, 14.134], [1.12, 8.987, 15.784]]}, "structure_after_r2SCAN": {"cell_angstrom": [10.5, 10.5, 29.0], "elements": "Si O O O O O O Si O Si O O Si O Si Si O O O O O O O Si O Si Si Si O Si O O Si O Si O O O Si Si O O O O O O Si Si O O O O O O Si Si O O O O O Si Si O O O O Si O Si O Si O Hf Hf O Hf Hf Hf O O Hf Hf O O Hf Hf O Hf O O O O O O O Hf O Hf Hf O O O Hf O O O O O O Hf O O Hf O O O Hf O O O Hf O O O Hf O Hf O O O O O O O Hf Hf O Hf Hf O O O O O O Ho Gd O O Ho Ho O Ho O O O Ho Gd O O O Ho O", "tags": "00010101010100010110011010101001110000010110100111100011001011001011111012222121222122121121212221111221221122111111122222211221112121211221211111111111111111111111", "positions_angstrom": [[4.192, 7.309, 6.203], [10.113, 2.678, 6.879], [5.676, 0.878, 5.081], [2.001, 1.874, 11.059], [7.445, 2.252, 6.587], [6.125, 5.452, 12.272], [2.158, 2.069, 6.358], [5.829, 9.748, 11.082], [2.629, 6.923, 5.976], [10.122, 4.936, 11.824], [1.363, 6.406, 8.304], [2.064, 6.882, 10.685], [7.486, 5.762, 8.538], [6.693, 7.176, 8.424], [5.198, 10.013, 5.9], [8.348, 0.305, 9.72], [8.448, 8.192, 6.337], [7.542, 5.338, 10.04], [6.838, 8.768, 14.983], [10.499, 6.681, 5.936], [5.989, 3.708, 5.213], [3.557, 5.335, 12.214], [1.7, 5.563, 15.222], [3.377, 1.341, 7.153], [0.757, 8.962, 12.233], [1.363, 6.176, 6.676], [1.176, 2.49, 12.393], [5.959, 2.256, 5.963], [6.474, 9.184, 12.506], [1.162, 3.162, 7.039], [6.44, 9.789, 6.921], [-0.101, 5.534, 10.364], [0.781, 6.739, 9.749], [9.494, 10.397, 10.791], [8.837, 1.728, 7.184], [5.156, 6.067, 5.844], [8.263, 9.516, 8.74], [6.666, 4.734, 7.583], [5.213, 7.354, 9.041], [0.984, 4.595, 14.189], [4.788, 8.552, 5.297], [4.773, 6.06, 14.394], [4.542, 6.313, 10.047], [4.737, 2.256, 7.063], [6.89, 0.401, 10.5], [1.644, 3.34, 8.595], [6.424, 5.077, 5.989], [7.299, 9.897, 13.854], [8.948, 8.019, 12.101], [3.813, 8.001, 12.14], [0.464, 5.692, 13.018], [8.926, 6.031, 7.854], [8.643, 1.626, 8.791], [3.774, 10.405, 6.569], [4.839, 5.006, 13.156], [7.342, 4.712, 11.504], [4.245, 7.67, 7.801], [7.83, 5.786, 5.489], [5.466, 8.696, 9.95], [1.404, 4.589, 6.353], [10.234, 3.7, 14.651], [9.968, 8.867, 11.219], [8.938, 6.659, 6.344], [8.978, 0.225, 6.572], [10.467, 3.344, 11.738], [2.813, 1.052, 8.651], [10.464, 8.132, 9.836], [2.62, 2.425, 9.575], [4.006, 3.07, 9.992], [3.514, 6.658, 11.283], [7.201, 3.144, 11.359], [8.029, 9.513, 7.129], [3.428, 10.022, 13.992], [9.394, 1.419, 23.134], [4.147, 9.252, 22.033], [0.648, 7.813, 23.558], [5.895, 1.417, 23.135], [4.143, 3.076, 18.034], [9.394, 6.668, 23.133], [4.13, 9.74, 19.808], [2.396, 8.136, 21.741], [7.644, 9.255, 22.037], [2.396, 6.665, 23.13], [7.659, 9.381, 19.999], [0.642, 5.373, 23.5], [0.646, 4.002, 22.032], [9.342, 5.321, 19.439], [7.64, 5.375, 23.507], [2.162, 0.183, 19.493], [0.668, 9.36, 19.971], [7.646, 2.567, 23.56], [3.982, 1.105, 16.354], [5.896, 2.888, 21.745], [4.113, 6.85, 19.673], [7.647, 7.817, 23.561], [4.145, 7.814, 23.559], [7.644, 4.005, 22.035], [5.629, 1.824, 18.552], [0.456, 7.977, 17.277], [7.518, 2.906, 18.087], [2.327, 4.341, 17.848], [2.396, 2.885, 21.74], [4.143, 2.564, 23.559], [4.145, 8.267, 18.165], [7.641, 0.126, 23.509], [9.384, 0.166, 21.55], [9.514, 7.221, 16.163], [9.418, 3.796, 18.055], [0.648, 2.564, 23.558], [2.391, 0.161, 21.548], [2.291, 5.682, 19.371], [7.613, 4.172, 19.947], [5.464, 6.784, 17.544], [6.12, 0.103, 19.413], [2.34, 9.573, 17.85], [4.529, 0.16, 11.399], [0.325, 6.587, 18.911], [0.646, 9.252, 22.032], [9.394, 8.14, 21.745], [5.891, 0.165, 21.549], [0.642, 0.123, 23.502], [4.145, 4.003, 22.032], [2.392, 5.411, 21.548], [9.421, 9.182, 17.834], [6.014, 4.24, 17.957], [5.896, 6.665, 23.134], [5.89, 5.414, 21.547], [5.89, 5.666, 19.314], [0.334, 1.299, 19.322], [7.785, 6.522, 18.869], [4.146, 0.122, 23.505], [4.123, 4.281, 19.781], [5.896, 8.138, 21.746], [4.307, 3.748, 16.189], [9.383, 5.415, 21.548], [0.804, 2.847, 18.121], [9.402, 10.346, 19.454], [9.395, 2.89, 21.745], [2.396, 1.416, 23.132], [2.76, 10.136, 15.849], [4.145, 5.372, 23.504], [7.6, 2.316, 16.197], [7.963, 1.186, 19.013], [0.705, 4.244, 19.927], [5.944, 9.349, 17.925], [2.471, 6.998, 17.744], [7.524, 7.948, 17.127], [10.069, 7.979, 14.02], [1.975, 3.55, 13.348], [0.556, 1.685, 16.561], [3.546, 5.737, 16.184], [2.472, 10.175, 12.153], [8.892, 10.086, 14.094], [9.65, 1.705, 14.985], [8.633, 5.112, 12.364], [0.881, 1.169, 13.255], [3.917, 8.48, 16.055], [5.529, 2.156, 15.231], [5.326, 2.246, 11.49], [4.977, 3.412, 13.442], [2.643, 1.934, 18.734], [6.526, 0.816, 13.868], [4.852, 8.268, 14.054], [1.035, 8.946, 15.566]]}, "notes_on_the_results": {"known_limit": "Where our DFT code holds a lanthanide's 4f shell in the core, it uses pslibrary's PAW files with an added f projector. That projector was set by agreement with VASP, so a repeat in VASP isn't wholly independent. "}, "run_times": ["melt and quench of 2 cells with the learned potential PET-MAD, 64 runs (164 atoms): 2,476 to 5,236 s each on 4 vCPUs (AMD EPYC, Intel Xeon).", "r²SCAN relaxation in VASP, 128 runs (164 atoms): 1,748 to 6,874 s each on 16 vCPUs (AMD EPYC, Intel Xeon).", "HSE06 single point in VASP, 4 runs (164 atoms): 1,313 to 2,103 s each on 16 vCPUs (AMD EPYC, Intel Xeon)."]}